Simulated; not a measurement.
{"formula": "MgCd2O3", "space_group": "Cc", "property": "Raman spectrum", "method": {"name": "harmonic modes at Γ, from force constants, Born charges and Raman tensors by perturbation theory in r²SCAN, with Placzek's formula for a powder's areas at 532 nm and 300 K, off resonance", "program": "The DFT code, with our own scripts for the modes, their symmetries and their areas", "known_error": "In our tests on 40 insulators, half of 110 measured Raman lines were met within 1.4%, and nine in ten within 7%; the line of largest area was the one that is measured strongest in 8 of 10 crystals (whose spectra we took from memory), and no efficiency was set against a measured one."}, "notes": ["Strongest means of largest area. Widths aren't calculated, and a narrow line may stand taller.", "Only a few kinds of bond are examined in naming a mode's motion, so it may also stretch others.", "The remaining notes are on the crystal's structure and ground state.", "The gap of an oxide of Zn, Cd, In or tetravalent Sn in r²SCAN is often half the real one."], "caution": "Some of these results are doubtful; see the notes after them.", "structure": {"cell": {"a": 5.968, "b": 10.457, "c": 5.924, "beta": 108.53}, "sites": [["Mg", "4a", 0, 0.0795, 0], ["Cd", "4a", 0.0026, 0.2433, 0.4986], ["Cd", "4a", 0.4964, 0.0841, 0.4985], ["O", "4a", 0.1088, 0.0676, 0.3522], ["O", "4a", 0.1174, 0.2349, 0.8893], ["O", "4a", 0.1526, 0.4147, 0.3887]], "relaxed_in": "r²SCAN", "starting_structure": "a calculated one from the Alexandria database"}, "values": {"lines_allowed_by_symmetry": 33, "strongest_line_cm-1": 191, "strongest_line_percent_of_area": 16, "strongest_line_efficiency_1e-9_per_cm_per_sr": 40, "total_efficiency_1e-9_per_cm_per_sr": 250, "lines": [{"frequency_cm-1": 59, "symmetry": "A″", "area_percent_of_strongest": "<1", "kinetic_energy_and_motion": "Cd 87%"}, {"frequency_cm-1": 65, "symmetry": "A′", "area_percent_of_strongest": 9, "kinetic_energy_and_motion": "Cd 85%"}, {"frequency_cm-1": 73, "symmetry": "A′", "area_percent_of_strongest": 17, "kinetic_energy_and_motion": "Cd 89%"}, {"frequency_cm-1": 81, "symmetry": "A″", "area_percent_of_strongest": 3, "kinetic_energy_and_motion": "Cd 90%"}, {"frequency_cm-1": 106, "symmetry": "A″", "area_percent_of_strongest": 9, "kinetic_energy_and_motion": "Cd 84%"}, {"frequency_cm-1": 108, "symmetry": "A′", "area_percent_of_strongest": 99, "kinetic_energy_and_motion": "Cd 83%"}, {"frequency_cm-1": 124, "symmetry": "A′", "area_percent_of_strongest": 39, "kinetic_energy_and_motion": "Cd 90%"}, {"frequency_cm-1": 132, "symmetry": "A″", "area_percent_of_strongest": 4, "kinetic_energy_and_motion": "Cd 90%"}, {"frequency_cm-1": 142, "symmetry": "A″", "area_percent_of_strongest": 50, "kinetic_energy_and_motion": "Cd 89%"}, {"frequency_cm-1": 191, "symmetry": "A′", "area_percent_of_strongest": 100, "kinetic_energy_and_motion": "Mg 44%, Cd 28%, O 28%"}, {"frequency_cm-1": 242, "symmetry": "A″", "area_percent_of_strongest": 29, "kinetic_energy_and_motion": "Mg 42%, O 30%, Cd 28%"}, {"frequency_cm-1": 263, "symmetry": "A′", "area_percent_of_strongest": 20, "kinetic_energy_and_motion": "Mg 38%, O 33%, Cd 29%"}, {"frequency_cm-1": 271, "symmetry": "A″", "area_percent_of_strongest": 2, "kinetic_energy_and_motion": "Mg 51%, O 28%, Cd 21%"}, {"frequency_cm-1": 293, "symmetry": "A′", "area_percent_of_strongest": 19, "kinetic_energy_and_motion": "Mg 53%, O 31%, Cd 16%"}, {"frequency_cm-1": 341, "symmetry": "A″", "area_percent_of_strongest": "<1", "kinetic_energy_and_motion": "Mg 48%, O 39%"}, {"frequency_cm-1": 360, "symmetry": "A′", "area_percent_of_strongest": 9, "kinetic_energy_and_motion": "O 88%"}, {"frequency_cm-1": 374, "symmetry": "A″", "area_percent_of_strongest": 8, "kinetic_energy_and_motion": "O 89%"}, {"frequency_cm-1": 377, "symmetry": "A′", "area_percent_of_strongest": 5, "kinetic_energy_and_motion": "O 88%"}, {"frequency_cm-1": 399, "symmetry": "A′", "area_percent_of_strongest": 32, "kinetic_energy_and_motion": "O 85%"}, {"frequency_cm-1": 400, "symmetry": "A″", "area_percent_of_strongest": 18, "kinetic_energy_and_motion": "O 77%, Mg 17%"}, {"frequency_cm-1": 411, "symmetry": "A″", "area_percent_of_strongest": 13, "kinetic_energy_and_motion": "O 89%"}, {"frequency_cm-1": 417, "symmetry": "A′", "area_percent_of_strongest": 28, "kinetic_energy_and_motion": "O 84%"}, {"frequency_cm-1": 448, "symmetry": "A″", "area_percent_of_strongest": 8, "kinetic_energy_and_motion": "O 95%"}, {"frequency_cm-1": 450, "symmetry": "A′", "area_percent_of_strongest": 26, "kinetic_energy_and_motion": "O 98%"}, {"frequency_cm-1": 456, "symmetry": "A″", "area_percent_of_strongest": 9, "kinetic_energy_and_motion": "O 84%"}, {"frequency_cm-1": 463, "symmetry": "A′", "area_percent_of_strongest": 23, "kinetic_energy_and_motion": "O 80%, Mg 19%"}, {"frequency_cm-1": 489, "symmetry": "A″", "area_percent_of_strongest": 4, "kinetic_energy_and_motion": "O 79%, Mg 21%; stretches Mg–O"}, {"frequency_cm-1": 511, "symmetry": "A″", "area_percent_of_strongest": 2, "kinetic_energy_and_motion": "O 88%; stretches Mg–O"}, {"frequency_cm-1": 517, "symmetry": "A′", "area_percent_of_strongest": 6, "kinetic_energy_and_motion": "O 72%, Mg 27%; stretches Mg–O"}, {"frequency_cm-1": 520, "symmetry": "A″", "area_percent_of_strongest": 6, "kinetic_energy_and_motion": "O 78%, Mg 22%; stretches Mg–O"}, {"frequency_cm-1": 525, "symmetry": "A′", "area_percent_of_strongest": 17, "kinetic_energy_and_motion": "O 76%, Mg 24%; stretches Mg–O"}, {"frequency_cm-1": 529, "symmetry": "A″", "area_percent_of_strongest": 3, "kinetic_energy_and_motion": "O 68%, Mg 31%; stretches Mg–O"}, {"frequency_cm-1": 530, "symmetry": "A′", "area_percent_of_strongest": 5, "kinetic_energy_and_motion": "O 68%, Mg 32%; stretches Mg–O"}], "optical_modes_by_where_symmetry_allows_them": {"Raman and infrared": "16A′ + 17A″"}, "mean_electronic_permittivity": 4.46}, "ground_state": {"method": "r²SCAN", "program": "dft", "energy_above_hull_meV_per_atom": 108, "magnetic_order": "none"}, "notes_on_the_results": {"notes": ["The line at 108 cm⁻¹ is 99% as strong as the strongest, so a small error could make them change places.", "In the vibration at 191 cm⁻¹, with the largest move of an atom taken as 0.1 Å, the first-order changes of length include −0.03 to +0.04 Å for Cd–O (2.19 to 2.21 Å long).", "For the three strongest lines, the sites with at least 15% of the kinetic energy are: Mg (44%), O1 (26%) and Cd1 (25%) in the A′ line at 191 cm⁻¹; Cd2 (49%) and Cd1 (35%) in the A′ line at 108 cm⁻¹; Cd1 (55%) and Cd2 (33%) in the A″ line at 142 cm⁻¹. An element's sites are numbered in the structure's order.", "With a least direct gap of only 1.05 eV in r²SCAN, the Raman strengths are rough, and in our test a gap of 1.2 eV gave ZnO the wrong strongest line. They grow fast as a gap narrows, so any error in the gap shows in them, and a laser of 2.33 eV that is near the real gap, or above it, gives other strengths, by resonance.", "Polar modes are given at their transverse frequencies, with only the Raman area that is scattered within about 15 cm⁻¹ of those. Their longitudinal and oblique waves scatter at other frequencies, up to 586 cm⁻¹, and are left out of the lines, the total and the shares.", "A separate calculation of its harmonic spectrum, by frozen waves, found no imaginary mode at its own wavevectors.", "The remaining notes are on the crystal's structure and ground state.", "Another structure of this formula, one from Alexandria in space group Cmc2_1, lies 23 meV per atom below the crystal."]}, "run_times": {"this_property": ["r²SCAN DFPT Γ-point phonons, permittivity and Born charges with their ground state (12 atoms, 135 k-points, 525-point k-mesh for the density and further k-points of its own for the field's response): 4.7 min on 16 vCPUs (AMD EPYC).", "r²SCAN DFPT Raman tensors and χ⁽²⁾ with their ground state (12 atoms, 4×4×4 k-mesh, 8×8×8 k-mesh for the density and further k-points of its own for the field's response): 11 min on 16 vCPUs (AMD EPYC).", "Together these used 4.1 vCPU-hours."]}}